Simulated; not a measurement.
{"formula": "Cu4SnP10", "space_group": "R3m", "property": "point defect", "of": {"defect": "Si on P's site", "site": ["P", "9b", 0.1713, 0.8287, 0.3326]}, "method": {"name": "HSE06 supercell at one k-point, with the atoms held where r²SCAN left them after a search in PBEsol, and corrected for its size", "program": "VASP 6.6.1, with our DFT code for the band gap and the permittivities, our DFT code for the step to the valence-band top, and pydefect 0.10.1 for the correction", "known_error": "Only two deep acceptors' levels were checked, which were 0.06 and 0.13 eV deeper than measured. Any check of this hybrid's levels against measurement, here or in the notes, used r²SCAN's step from the supercell's highest filled level to the valence-band top. None was repeated with the hybrid's own step, which is used here. That step is calculated in our DFT code, and is taken to be the same in VASP."}, "notes": ["Only the nearest neighbours are listed, so longer bonds may be left out."], "caution": "Some of these results are doubtful; see the notes after them.", "values": {"host_band_gap_eV": 1.04, "stable_charges": [0, -1], "transition_levels": [{"charges": "0/-1", "above_valence_band_eV": null, "below_conduction_band_eV": null}]}, "structure": {"cell": {"a": 7.276, "c": 17.762}, "sites": [["Cu", "3a", 0, 0, 0], ["Cu", "9b", 0.1632, 0.8368, 0.2067], ["Sn", "3a", 0, 0, 0.4279], ["P", "3a", 0, 0, 0.873], ["P", "9b", 0.1631, 0.8369, 0.832], ["P", "9b", 0.1647, 0.8353, 0.7092], ["P", "9b", 0.1713, 0.8287, 0.3326]], "relaxed_in": "r²SCAN", "starting_structure": "a calculated one from the Materials Project"}, "ground_state": {"method": "r²SCAN", "program": "our DFT code", "energy_above_hull_meV_per_atom": 0, "magnetic_order": "none"}, "notes_on_the_results": {"notes": ["Charges from +1 to −1 were calculated, in a supercell of 60 atoms whose images lie 10.3 Å apart. There, at one mean-value k-point, away from Γ, VASP relaxed twelve defect structures with PBEsol, and then, with r²SCAN, the best at each charge that the defect held. A relaxation stops, often at its first step in the second functional, once it is predicted to gain under 4 meV more in the first or 8 meV in the second, and that gain is counted. One that runs out of steps may have up to 50 meV left. The size correction (after Kumagai and Oba) uses a static permittivity of 15.1 to 16.4 by axis. Of three sites it is on the one that is lowest at a charge of −1, by 0.16 and 0.50 eV in PBEsol. Its other charges were started only there, and on another site its levels may differ. Of the four sites that P has, only three were calculated.", "VASP then ran HSE06 on three of the defect's structures and on the perfect cell, with the atoms held. Those are the states that were stable in r²SCAN or might become so, and the hybrid hasn't tested any other charge. The valence-band top is the perfect cell's highest level, moved by HSE06's own step from its k-point to the true top, and the gap of 1.0 eV is HSE06's by our DFT code. These values leave out spin–orbit coupling, which hardly changes the ground state's gap. The step from the perfect cell's highest filled level to the valence-band top is 0.20 eV, by two HSE06 runs in our DFT code on r²SCAN's structures: the perfect supercell at its one k-point, and the crystal's own cell on a k-mesh. Having only one k-point shifts that level, usually downwards through the exact exchange, and counting the step from it cancels that error.", "A carrier is widely spread in the hybrid. In so small a cell its exchange with itself and the size correction then make its level too deep, so that isn't settled. In our tests such acceptors came out 0.15 to 0.35 eV deeper than measured.", "As the Fermi level rises through the gap, the defect's charge goes from 0 to −1. (0/−1) isn't settled, and came out 0.36 eV above the valence-band top and 0.69 eV below the conduction-band bottom. No positive state was found to be stable in the gap.", "Counting from the valence-band top, the study from r²SCAN's energies, in the same gap, has (0/−1) shallow, about 0.023 eV from the valence-band top by a hydrogen-like model.", "At a charge of −1, it has 2 P at 2.24 Å and 1 Cu at 2.26 Å, where P had 2 P at 2.20 Å and 1 Cu at 2.24 Å. At a charge of 0, with one unpaired electron and 38% of the atoms' spin on one Cu and one Si, it has 2 P at 2.25 Å, 1 Cu at 2.31 Å and 1 Sn at 2.73 Å, where P had 2 P at 2.20 Å, 1 Cu at 2.24 Å and 1 Sn at 2.74 Å.", "At a charge of 0 a carrier has a wide orbital, which in so small a cell gains up to 0.12 eV too much by exchange with itself, so it may be bound that much less.", "The remaining notes are on the crystal's structure and ground state.", "At its size, the gap in r²SCAN is typically 20 to 40% too narrow, by our tests, and can be under half the real one."]}, "run_times": {"this_property": ["Our DFT code, r²SCAN single point (15 atoms, 50 k-points): 9 s on 4 vCPUs (Intel Xeon Platinum 8488C).", "Our DFT code, HSE06 single point with band energies (15 atoms, 4×4×4 k-mesh, bands at 2 k-points): 75 s on 16 vCPUs (AMD EPYC).", "Our DFT code, r²SCAN single point with band energies (15 atoms, 4×4×4 k-mesh, bands at 4 k-points): 8 s on 4 vCPUs (AMD EPYC).", "Our DFT code, r²SCAN DFPT Γ-point phonons, permittivity and Born charges with their ground state (15 atoms, 108 k-points, 6×6×6 k-mesh for the density and further k-points of its own for the field's response): 2.6 min on 16 vCPUs (AMD EPYC).", "pydefect, finite-size charge corrections, 13 runs: 2 to 3 s each on 4 vCPUs (AMD EPYC), summing to 32 s.", "Our DFT code, HSE06 single point of the perfect supercell for the step to the valence-band top (60 atoms, 1 k-point): 10 s on 16 vCPUs (Intel Xeon).", "Our DFT code, HSE06 single point with band edges for the step to the valence-band top (15 atoms, 125 k-points): 35 s on 16 vCPUs (Intel Xeon).", "Its runs, timed or not, include those on the perfect crystal, and the semilocal search for the defect's structures."]}}